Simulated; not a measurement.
{"conductor": "Pt2Al3 (space group P-3m1)", "space_group": "P-3m1 (164)", "shape": "a free-standing wire along [0001]", "atoms_in_the_bare_cut's_repeat": "Al14Pt10", "nominal_diameter_nm_at_r²SCAN's_lattice": 0.97, "series": ["The wires of Pt2Al3 (space group P-3m1) along [0001]"], "about": "The ballistic conductance counts the channels that are open along the current, with the atoms at rest. It's the most that this perfect periodic structure could pass, with ideal contacts, and isn't a resistivity: a real line conducts far less once it's longer than a mean free path, and roughness can scatter its surface's states most.", "method": "Plane-wave PAW DFT in VASP, in r²SCAN, PBEsol, RPBE and PBEsol+SOC, at 450 eV, with the datasets Al and Pt, about 11 Å of vacuum and no dipole correction. The structure is r²SCAN's, and in PBEsol and RPBE it's scaled evenly to that method's own bulk volume, without being relaxed again. PBEsol+SOC adds spin–orbit coupling to PBEsol's converged potential, without further self-consistency. The self-consistent run, which gives the work function, has a Gaussian smearing of 0.06 eV, and k-points that span 60 Å or more. In its fixed potential we took the bands and their slopes at 37 k-points in r²SCAN, on a mesh that is 4 times as fine near the Fermi level. Our own script then continued each level linearly across its cell of that mesh, found the chemical potential at 300 K, and averaged the number of open channels over the electrons' energies. The bulk's values are calculated likewise, along the same direction. The nominal diameter and cross-section are those of a cylinder that holds the conductor's atoms at the bulk's mean volume for an atom. The excess energy is at 0 K, over as much of the bulk crystal as its atoms make, with the rest as Pt metal. That is a lower bound, as the conductor may form a richer compound before it can stand beside that element. 1 fΩ m² is 10⁻¹⁵ Ω m², and one quantum is 77.5 µS.", "structure_found_by": "Of the round cuts of about this diameter through the crystal, we took the one that breaks the fewest bonds for its girth and keeps near the formula, by a count of bonds and not by DFT. It keeps r²SCAN's bulk lattice along its axis, in the shortest repeat. PBEsol relaxed all its atoms, both as cut and from a shaken start with no symmetry. The shaken one ended no lower, to within 8 meV, so r²SCAN then relaxed the other. Longer repeats and other packings weren't searched, so it needn't be the lowest form, and a real wire might reconstruct or break up. r²SCAN's relaxation has 0.1 eV of smearing, and k-points that span 80 Å or more. With those it also tried a start with parallel moments and one with mixed signs. No moment of 0.1 μB stayed that lowers the cell by 3 meV, so the final runs start with no spin. r²SCAN was also searched again with its final run's settings, from parallel and mixed moments, and the lowest settled state is taken if it's over 3 meV lower, in that method alone and with no further relaxation.", "tests": "Our sums gave free electrons' exact conductance within 1% in one, two and three dimensions, but they can miscount at a node or a small gap, usually upwards, unless the mesh there is very fine. Several metals' bulk conductances are within about 1% of those that a second code, our DFT code, gave by another method, and CoSi's and CuAl2's within 3%. A finer mesh moved most tested bulks' by at most about 1%. In six wires, of Cu, Ru, Mo, NiAl, CoSi and NbAs, a cutoff of 600 eV, 5 Å more vacuum or denser k-points in the self-consistent run moved r²SCAN's conductance by at most 1.3%, its excess energy by 0.2% and its work function by 0.09 eV (2%). Two other settings matter more. ", "lab_check": "The conductance hasn't been checked against measurements. The work functions missed our check, on 24 clean faces of ten elements, in films of 1.5 nm or more, against Derry, Kern and Worth's recommended values (as arXiv:1902.07811 quotes them). On average r²SCAN's were 0.28 eV (5.9%) off, PBEsol's 0.20 eV (4.2%) and RPBE's 0.41 eV (8.7%), mostly too low, where our mark was 5%. Their changes between faces were 38 to 43% off, against a mark of 35%, though about 89% had the right sign.", "results": {"r²SCAN": {"ballistic_conductance_along": {"[0001]": {"in_quanta_of_2e2_over_h": 4.7, "per_area_of_the_cross_section_per_fOhm_m2": 0.495, "the_bulk's_per_fOhm_m2": 0.32, "over_the_bulk's": 1.54, "quanta_with_the_chemical_potential_shifted_by_eV": {"-0.2": 5.98, "-0.1": 6.11, "+0.1": 4.23, "+0.2": 4.4}, "conductivity_over_the_bulk's_if_all_states_had_one_lifetime": 1.06}}, "density_of_states_at_the_chemical_potential_per_eV_and_atom_of_the_conductor": 0.328, "the_bulk's_density_of_states": 0.167, "work_function_eV": 4.67, "excess_energy_eV_per_atom": 0.656, "excess_energy_per_nominal_surface_J_m2": 1.6}, "PBEsol": {"lengths_scaled_by": 0.9989, "ballistic_conductance_along": {"[0001]": {"in_quanta_of_2e2_over_h": 4.79, "per_area_of_the_cross_section_per_fOhm_m2": 0.506, "the_bulk's_per_fOhm_m2": 0.33, "over_the_bulk's": 1.53, "quanta_with_the_chemical_potential_shifted_by_eV": {"-0.2": 5.95, "-0.1": 5.87, "+0.1": 4.37, "+0.2": 4.49}, "conductivity_over_the_bulk's_if_all_states_had_one_lifetime": 1.03}}, "density_of_states_at_the_chemical_potential_per_eV_and_atom_of_the_conductor": 0.375, "the_bulk's_density_of_states": 0.176, "work_function_eV": 4.65, "excess_energy_eV_per_atom": 0.674, "excess_energy_per_nominal_surface_J_m2": 1.64}, "RPBE": {"lengths_scaled_by": 1.0132, "ballistic_conductance_along": {"[0001]": {"in_quanta_of_2e2_over_h": 4.61, "per_area_of_the_cross_section_per_fOhm_m2": 0.472, "the_bulk's_per_fOhm_m2": 0.323, "over_the_bulk's": 1.46, "quanta_with_the_chemical_potential_shifted_by_eV": {"-0.2": 5.53, "-0.1": 5.87, "+0.1": 4.35, "+0.2": 4.97}, "conductivity_over_the_bulk's_if_all_states_had_one_lifetime": 1.03}}, "density_of_states_at_the_chemical_potential_per_eV_and_atom_of_the_conductor": 0.356, "the_bulk's_density_of_states": 0.181, "work_function_eV": 4.48, "excess_energy_eV_per_atom": 0.526, "excess_energy_per_nominal_surface_J_m2": 1.25}, "PBEsol+SOC": {"lengths_scaled_by": 0.9989, "ballistic_conductance_along": {"[0001]": {"in_quanta_of_2e2_over_h": 3.98, "per_area_of_the_cross_section_per_fOhm_m2": 0.419, "the_bulk's_per_fOhm_m2": 0.304, "over_the_bulk's": 1.38, "quanta_with_the_chemical_potential_shifted_by_eV": {"-0.2": 4.16, "-0.1": 3.65, "+0.1": 4.03, "+0.2": 4.52}, "conductivity_over_the_bulk's_if_all_states_had_one_lifetime": 0.742}}, "density_of_states_at_the_chemical_potential_per_eV_and_atom_of_the_conductor": 0.413, "the_bulk's_density_of_states": 0.178}}, "agreement_on_the_conductance_per_area": {"[0001]": {"range_across_methods_as_percent_of_their_mean": 18, "it_is": "above the bulk's in every method"}}, "inside_the_wire": {"about": "In r²SCAN. The shares of the conductance along [0001] weigh each state by its projections on the atoms' spheres, which favour d orbitals.", "a_bond_joins_atoms_of_the_ideal_cut_within_A": 3.09, "percent_of_the_bulk's_bonds_lost": 25, "mean_change_in_a_bond's_length_percent": -1.5, "widest_distance_across_between_nuclei_A": 8.5, "percent_of_atoms_that_lost_a_bond": 75, "percent_of_the_conductance_on_those": 81}, "structure_in_r²SCAN": {"repeat_A": [[5.1892, 0.0, 0.0]], "currents'_directions": {"[0001]": [1.0, 0.0, 0.0]}, "atoms_A": [["Al", 3.379, 3.892, 7.963], ["Pt", 0.945, 3.922, 7.98], ["Al", 1.81, 6.008, 9.184], ["Pt", 4.244, 5.978, 9.167], ["Al", 0.0, 5.98, 6.79], ["Al", 0.0, 3.92, 10.357], ["Al", 1.832, 3.939, 5.531], ["Pt", 4.318, 3.919, 5.6], ["Al", 3.357, 8.091, 7.928], ["Pt", 0.871, 8.041, 7.98], ["Al", 1.832, 1.809, 9.219], ["Pt", 4.318, 1.86, 9.167], ["Al", 3.357, 5.961, 11.616], ["Pt", 0.871, 5.981, 11.547], ["Al", 0.279, 8.031, 10.353], ["Al", -0.279, 1.869, 6.795], ["Al", 3.402, 6.011, 4.472], ["Pt", 0.91, 5.963, 4.488], ["Al", 1.787, 7.972, 5.604], ["Pt", 4.279, 7.982, 5.654], ["Al", 3.402, 1.928, 11.543], ["Pt", 0.91, 1.918, 11.493], ["Al", 1.787, 3.889, 12.676], ["Pt", 4.279, 3.937, 12.659]]}, "run_times": ["r²SCAN relaxation of a bulk crystal, in VASP, 4 runs (1 to 5 atoms): 14 to 203 s each on 16 vCPUs (AMD EPYC, Intel Xeon).", "r²SCAN bands of a bulk crystal, in VASP (5 atoms): 246 s on 32 vCPUs (AMD EPYC).", "PBEsol relaxation of a bulk crystal, in VASP, 4 runs (1 to 5 atoms): 8 to 69 s each on 16 vCPUs (AMD EPYC).", "PBEsol bands of a bulk crystal, in VASP (5 atoms): 150 s on 32 vCPUs (Intel Xeon).", "RPBE relaxation of a bulk crystal, in VASP, 4 runs (1 to 5 atoms): 6 to 86 s each on 16 vCPUs (AMD EPYC).", "RPBE bands of a bulk crystal, in VASP (5 atoms): 104 s on 32 vCPUs (AMD EPYC).", "PBEsol bands with spin–orbit coupling of a bulk crystal, in VASP (5 atoms): 819 s on 32 vCPUs (AMD EPYC).", "PBEsol relaxation of a wire, in VASP, 2 runs (24 atoms): 227 to 238 s each on 32 vCPUs (AMD EPYC).", "r²SCAN relaxation of a wire, in VASP (24 atoms): 583 s on 32 vCPUs (AMD EPYC).", "r²SCAN single point of a wire, in VASP, 4 runs (24 atoms): 412 to 1,703 s each on 32 vCPUs (AMD EPYC).", "r²SCAN bands of a wire, in VASP (24 atoms): 1,030 s on 32 vCPUs (AMD EPYC).", "r²SCAN single point of a bulk crystal, in VASP, 2 runs (1 to 5 atoms): 14 to 96 s each on 16 vCPUs (AMD EPYC, Intel Xeon).", "PBEsol bands of a wire, in VASP (24 atoms): 499 s on 32 vCPUs (AMD EPYC).", "PBEsol single point of a bulk crystal, in VASP, 2 runs (1 to 5 atoms): 10 to 123 s each on 16 vCPUs (AMD EPYC).", "RPBE bands of a wire, in VASP (24 atoms): 570 s on 32 vCPUs (AMD EPYC).", "RPBE single point of a bulk crystal, in VASP, 2 runs (1 to 5 atoms): 28 to 59 s each on 16 vCPUs (AMD EPYC).", "PBEsol bands with spin–orbit coupling of a wire, in VASP (24 atoms): 2,588 s on 32 vCPUs (AMD EPYC)."]}